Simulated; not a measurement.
{"formula": "Na4AgAuAs2", "space_group": "C2/m", "property": "relaxed structure and formation energy", "method": {"name": "r²SCAN", "program": "dft", "known_error": "On compounds other than oxides and halides in our tests, it missed measured formation enthalpies by 0.06 eV per atom and volumes by 1.6% on average. Its competing phases and elements may have used any of our builds. Put on one zero, their energies agreed within 0.13 meV per atom in nine of ten, but about one magnetic run in fifty ended in another state."}, "notes": ["A learned potential took the relaxation's first steps, and DFT finished it. No distortion of lower symmetry was looked for, except any that an order of spins or orbitals brings, so the crystal may be unstable against one.", "The values with spin–orbit coupling rest on a further run, with no atom moved. All the others leave it out.", "The hull is built from a list of measured and predicted phases of these elements, in the same method. Most of those were relaxed by a learned potential and then loosely by DFT, which in a few left the potential's cell as it was.", "In our tests the cohesive energies of 22 transition metals missed by 0.4 eV per atom on average, and a compound carries its elements' errors in proportion.", "The formation energy is relative to bcc Na, fcc Ag, fcc Au and black As (not its usual form).", "Our list of phases has no other structure of this formula, so none was compared.", "With spin–orbit coupling a gap in r²SCAN is usually too narrow, so it needn't be nearer the real one than the gap without."], "values": {"formation_energy_eV_per_atom": -0.537, "energy_above_hull_meV_per_atom": 0, "cohesive_energy_eV_per_atom": 2.58, "band_gap_eV": 0.82, "gap_is_direct": false, "least_direct_gap_eV": 0.83, "density_g_per_cm3": 5.03, "volume_Å3_per_atom": 22.54, "magnetic_order": "none", "formation_energy_with_spin_orbit_eV_per_atom": -0.537, "band_gap_with_spin_orbit_eV": 0.71, "least_direct_gap_with_spin_orbit_eV": 0.76, "dimensions_of_bonding": 3, "is_polar": false, "nearest_neighbours_Å": {"Au–As": 2.51, "Ag–As": 2.54, "Na–As": 3.0}, "neighbours": {"Na": "4 As at 3.00 to 3.27 Å, 1 Na at 3.12 Å, 2 Ag at 3.30 and 3.36 Å and 2 Au at 3.32 Å", "Ag": "2 As at 2.54 Å (180° apart), 2 Au at 2.83 Å and 8 Na (4 at 3.30 and 4 at 3.36 Å)", "Au": "2 As at 2.51 Å (180° apart) and 2 Ag at 2.83 Å", "As": "1 Au at 2.51 Å, 1 Ag at 2.54 Å (Au–As–Ag 68°) and 8 Na at 3.00 to 3.27 Å"}, "lowest_mixture_of_other_formulas": [{"formula": "Na2AgAs", "space_group": "Cmcm", "share_of_atoms": 0.5, "formation_energy_eV_per_atom": -0.473, "structure_is_from": "the Materials Project"}, {"formula": "Na2AuAs", "space_group": "Cmcm", "share_of_atoms": 0.5, "formation_energy_eV_per_atom": -0.589, "structure_is_from": "the Materials Project"}], "energy_above_that_mixture_meV_per_atom": -6}, "structure": {"cell": {"a": 7.264, "b": 8.777, "c": 5.657, "beta": 91.06}, "sites": [["Na", "8j", 0.1487, 0.3221, 0.7447], ["Ag", "2a", 0, 0, 0], ["Au", "2c", 0, 0, 0.5], ["As", "4i", 0.2883, 0, 0.7518]], "relaxed_in": "r²SCAN", "before_relaxation": {"source": "a calculated one from the Open Quantum Materials Database", "space_group": "C2/m", "cell": {"a": 7.128, "b": 8.774, "c": 5.659, "beta": 90.71}, "sites": [["Na", "8j", 0.152, 0.3206, 0.7445], ["Ag", "2a", 0, 0, 0], ["Au", "2c", 0, 0, 0.5], ["As", "4i", 0.2961, 0, 0.752]]}}, "notes_on_the_results": {"notes": ["Through its 4 As, Na shares a face with 1 Na, edges with 6 Na, and corners with 13 Na (Na–As–Na 79 to 164°). That count leaves out Ag and Au.", "The relaxed crystal is itself among the listed phases, one from OQMD.", "No moments survive from a start with parallel spins.", "The band gap is indirect, from the zone-boundary point k = (0, 1, 0) to Γ. The least direct gap lies at the zone-boundary point k = (0, 1, 0). Here k is in the reciprocal axes of the conventional cell.", "At its size, the gap in r²SCAN is typically 20 to 40% too narrow, by our tests, and can be under half the real one."]}, "run_times": {"relaxation_and_ground_state": ["The learned potential PET-MAD, first guess at the structure, which DFT may not use (8 atoms): 43 s on 4 vCPUs (AMD EPYC).", "r²SCAN single point, 4 runs (8 atoms): from 7 s (75 k-points) to 20 s (200 k-points) on 4 vCPUs, summing to 55 s.", "r²SCAN relaxation (8 atoms, 96 k-points, 5 steps): 17 s on 4 vCPUs (AMD EPYC).", "r²SCAN single point with band energies (8 atoms, 144 k-points, bands at 206 k-points): 7 s on 16 vCPUs (AMD EPYC).", "r²SCAN single point with band energies (8 atoms, 144 k-points, bands at 20 k-points): 13 s on 4 vCPUs (Intel Xeon).", "r²SCAN+SOC single point with band energies, 2 runs (8 atoms, 75 k-points): 6 s (bands at 10 k-points) and 9 s (with a search for the band edges over many further k-points) on 16 vCPUs (AMD EPYC).", "Together these used 14 vCPU-minutes."]}}